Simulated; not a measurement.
{"formula": "SrSnO3", "space_group": "Imma", "property": "point defect", "of": {"defect": "Co on Sn's site"}, "method": {"name": "r²SCAN supercell at one k-point, searched from several starting structures in PBEsol, corrected for its size, and set against HSE06's band edges", "program": "VASP 6.6.1, with our DFT code for the band edges and the permittivity, and pydefect 0.10.1 for the correction", "known_error": "Twenty-nine levels of Ti to Cu, nearly all in tetrahedral semiconductors, were 0.2 eV from measured ones on average, but both in gaps of over 3.5 eV were 0.8 too high; formation energies were 0.5 eV off for Schottky and Frenkel pairs, nearly all in halides, and a like calculation of neutral oxygen vacancies was 0.8 eV off."}, "notes": ["Charges from +3 to −3 were calculated, in a supercell of 60 atoms whose images lie 9.9 Å apart. There, at one mean-value k-point, away from Γ, VASP relaxed 47 defect structures with PBEsol, and then, with r²SCAN, the best at each charge that the defect held. A relaxation stops, often at its first step in the second functional, once it is predicted to gain under 4 meV more in the first or 8 meV in the second, and that gain is counted. One that runs out of steps may have up to 50 meV left. The size correction (after Kumagai and Oba) uses a static permittivity of 13 to 22 by axis.", "The remaining notes are on the crystal's structure and ground state.", "The gap in r²SCAN is typically 20 to 30% too narrow, by our tests."], "caution": "Some of these results are doubtful; see the notes after them.", "structure": {"cell": {"a": 5.717, "b": 8.051, "c": 5.763}, "sites": [["Sr", "4e", 0, 0.25, 0.4927], ["Sn", "4a", 0, 0, 0], ["O", "4e", 0, 0.25, 0.9268], ["O", "8g", 0.25, 0.0402, 0.25]], "relaxed_in": "r²SCAN", "starting_structure": "a calculated one from the Materials Project"}, "values": {"host_band_gap_eV": 3.47, "stable_charges": [2, 1, 0, -1, -2], "further_charges_may_be_stable": true, "transition_levels": [{"charges": "+2/+1", "above_valence_band_eV": 0.59, "below_conduction_band_eV": 2.88}, {"charges": "+1/0", "above_valence_band_eV": 1.18, "below_conduction_band_eV": 2.29}, {"charges": "0/-1", "above_valence_band_eV": 1.73, "below_conduction_band_eV": 1.74}, {"charges": "-1/-2", "above_valence_band_eV": 2.98, "below_conduction_band_eV": 0.49}], "formation_energy_with_fermi_level_at_valence_band_top_eV": {"+3": -0.22, "+2": -0.28, "+1": 0.31, "0": 1.49, "-1": 3.22, "-2": 6.21}, "formation_energy_with_fermi_level_in_mid_gap_eV": 1.49, "growth_for_these_energies": {"favours_the_defect": "most", "chemical_potentials_from_elements_at_0_K_eV": {"Co": -1.89, "Sn": -3.98}, "in_equilibrium_with": ["O₂ gas at 1000 K and 1 bar", "solid SrCo₃O₆ (structure by analogy)", "solid Sr₅Co₄O₁₂ from the Materials Project"]}, "unpaired_electrons": {"+2": 3, "+1": 2, "0": null, "-1": 4, "-2": 3}, "capture_of_a_carrier": {"charge_before": 1, "captures": "electron", "zero_phonon_line_eV": 2.29, "relaxation_energy_eV": 0.59, "mean_phonon_energy_meV": 72, "huang_rhys_factor": 8.3, "classical_barrier_to_nonradiative_capture_eV": 1.21, "emission_peak_if_radiative_eV": 1.7, "emission_width_at_300_K_eV": 0.52}}, "ground_state": {"method": "r²SCAN", "program": "our DFT code", "energy_above_hull_meV_per_atom": 0, "magnetic_order": "none"}, "notes_on_the_results": {"notes": ["The perfect crystal gains by a distortion that a defect or a carrier set off in another calculation, so it is probably unstable at 0 K, and these numbers are for the undistorted form.", "Aligned by the mean electrostatic potential, HSE06's valence-band top lies 0.81 eV below r²SCAN's, and its conduction-band bottom 0.08 eV above r²SCAN's, whose gap is 2.58 eV with the supercell's settings. These values leave out spin–orbit coupling, which hardly changes the ground state's gap. Unless it is said below, a deep level stays put while those edges move, so its depth changes by that edge's shift.", "With r²SCAN, VASP also ran the states that are stable or nearly so in a larger supercell, of 130 atoms whose images lie 12.7 Å apart, but at a charge of +2, a carrier that was held in the first cell didn't stay localised there. So they all keep the first cell's energies, of which that state's is less sure than usual.", "At a charge of −1, with four unpaired electrons and 78% of the atoms' spin on one Co, it has 6 O at 1.98 to 2.04 Å, where Sn had 6 O at 2.06 Å. At a charge of −2, with three unpaired electrons and 89% of the atoms' spin on one Co, it has 6 O at 2.09 Å, where Sn had 6 O at 2.06 Å. At a charge of 0, with one unpaired electron and 78% of the atoms' spin on one Co, it has 6 O at 1.92 to 1.96 Å, where Sn had 6 O at 2.06 Å. At a charge of +1, with two unpaired electrons and 80% of the atoms' spin on one Co, it has 6 O at 1.88 to 1.92 Å, where Sn had 6 O at 2.06 Å. At a charge of +2, with three unpaired electrons and 67% of the atoms' spin on one Co, it has 6 O at 1.82 to 1.92 Å, where Sn had 6 O at 2.06 Å.", "At a charge of +3 it or the atoms near it can rearrange, but the best such structure that was found misses being stable by 0.05 eV where it comes nearest: it has 6 O at 1.76 to 1.98 Å, where Sn had 6 O at 2.06 Å, and lies 0.3 Å off the site, and one O atom has moved 1.1 Å off its site, and two O have formed a bond of 1.46 Å.", "At a charge of +1 the defect can capture an electron from the conduction-band bottom, which frees 2.29 eV. The atoms then move, by 1.2 amu^½ Å in mass-weighted distance, and give 0.59 eV to phonons, so the emission peaks at 1.70 eV. Of that relaxation, 0.38 eV is the correction for the cell's size, mostly for the ions' polarisation beyond it. The motion and its forces are only those within the cell. By the forces that set off that motion, the phonons' mean energy is 72 meV, and so the Huang–Rhys factor is 8.3. That makes the band 0.49 eV wide at half its height in the cold, and 0.52 eV at 300 K. The two states' parabolas cross 1.2 eV up, which is the classical barrier to capture without light. Any error in HSE06's gap passes into these energies. Stiff modes rule the phonons' mean energy, so the Huang–Rhys factor is a lower bound. This isn't the light of a transition within Co's own d or f shells, which wasn't calculated. In our tests in GaN, this method's emission peaks were 0.15 to 0.9 eV too low.", "Where Co has a partly filled d or f shell, its levels are less sure, since r²SCAN misplaces such a shell. The spin isn't settled, since with five unpaired electrons the charge of 0 lies only about 0.12 eV higher than with one. At a charge of +3 a state with two unpaired electrons lay lowest in PBEsol, but had some of its charge in a band. So the one that was kept, with no unpaired electrons, may be an excited state, and that charge more stable than it seems.", "O₂ is taken as no richer than at 1000 K and 1 bar, and all else is at 0 K. With the Fermi level less than 0.14 eV above the valence-band top, or less than 0.37 eV below the conduction-band bottom, its energy is below zero, so it would form until it had pushed the Fermi level back.", "The level (+2/+1) lies inside r²SCAN's own valence band, and would leave the gap if it moved with that edge to HSE06's. Only the nearest neighbours are listed, so longer bonds may be left out. HSE06 often makes so wide a gap too narrow, by a few tenths of an eV or, in the widest, by over 2 eV, so levels may lie further from one edge or both than is given, and one just inside the true gap may be missed. The edges' error also passes into the formation energies of charged states, and of those with a shallow or localised carrier.", "Another form of this crystal is 4 meV per atom lower, so this one may be unstable to a distortion that this supercell can't hold."]}, "run_times": {"this_property": ["Our DFT code, r²SCAN single point (10 atoms, 4×4×4 k-mesh): 7 s on 4 vCPUs (AMD EPYC).", "Our DFT code, HSE06 single point with band energies (10 atoms, 4×4×4 k-mesh, bands at 1 k-point): 32 s on 16 vCPUs (AMD EPYC).", "Our DFT code, r²SCAN single point with band energies (10 atoms, 5×5×5 k-mesh, bands at 4 k-points): 8 s on 4 vCPUs (AMD EPYC).", "Our DFT code, r²SCAN DFPT Γ-point phonons, permittivity and Born charges with their ground state (10 atoms, 5×5×5 k-mesh, further k-points of its own for the field's response): 25 s on 16 vCPUs (AMD EPYC).", "pydefect, finite-size charge corrections, 58 runs: 2 to 3 s each on 4 vCPUs, summing to 2.3 min.", "Its runs, timed or not, include those on the perfect crystal, and any on an element, but not those behind its hull of competing phases."]}}